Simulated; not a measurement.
{"formula": "RbTmO2", "space_group": "R-3m", "property": "point defect", "of": {"defect": "Yb on Tm's site"}, "method": {"name": "r²SCAN supercell at one k-point, searched from several starting structures in PBEsol, corrected for its size, and set against HSE06's band edges", "program": "VASP 6.6.1, with our DFT code for the band edges and the permittivity, and pydefect 0.10.1 for the correction", "known_error": "Levels of a 4f shell weren't checked against measurement, but in r²SCAN Eu's lay 1.1 and 2.9 eV nearer the valence band, in two crystals, than an empirical model of spectra puts them; formation energies were 0.5 eV off for Schottky and Frenkel pairs, nearly all in halides, and a like calculation of neutral oxygen vacancies was 0.8 eV off."}, "notes": ["Charges from +3 to −1 were calculated, in a supercell of 48 atoms whose images lie 9.6 Å apart. There, at one mean-value k-point, away from Γ, VASP relaxed 17 defect structures with PBEsol, and then, with r²SCAN, the best at each charge that the defect held. A relaxation stops, often at its first step in the second functional, once it is predicted to gain under 4 meV more in the first or 8 meV in the second, and that gain is counted. One that runs out of steps may have up to 50 meV left. The size correction (after Kumagai and Oba) uses a static permittivity of 9.8 to 15.9 by axis.", "Each charge's spin was chosen at a k-point that splits degenerate levels, and in PBEsol unless another came close there, so a higher one may be the true one. Only the nearest neighbours are listed, so longer bonds may be left out.", "The remaining notes are on the crystal's structure and ground state.", "Tm is calculated as trivalent, with its 4f electrons held in the core, so their moment and levels are left out. Its PAW file is pslibrary's, regenerated with an added f projector that was set by agreement with VASP.", "Tm's empty 4f level may really lie below the conduction band, and narrow the gap.", "The gap in r²SCAN is usually too narrow, unless a real 4f level lies inside it."], "caution": "Some of these results are doubtful; see the notes after them.", "structure": {"cell": {"a": 3.413, "c": 19.455}, "sites": [["Rb", "3a", 0, 0, 0], ["Tm", "3b", 0, 0, 0.5], ["O", "6c", 0, 0, 0.2244]], "relaxed_in": "r²SCAN", "starting_structure": "a measured one from the Crystallography Open Database"}, "values": {"stable_charges": null, "transition_levels": null, "formation_energy_with_fermi_level_at_valence_band_top_eV": null, "formation_energy_with_fermi_level_in_mid_gap_eV": null}, "ground_state": {"method": "r²SCAN", "program": "our DFT code", "energy_above_hull_meV_per_atom": 0, "magnetic_order_without_4f_moments": "none"}, "notes_on_the_results": {"notes": ["The band edges are HSE06's, by our DFT code, 5.2 eV apart. Aligned by the mean electrostatic potential, HSE06's valence-band top lies 0.73 eV below r²SCAN's, and its conduction-band bottom 0.29 eV above r²SCAN's, whose gap is 4.14 eV with the supercell's settings. The 4f electrons of Tm are held in the core, so any band edge, level or trapping that they would bring is left out. Unless it is said below, a deep level stays put while those edges move, so its depth changes by that edge's shift.", "The defect's levels aren't settled, since at a charge of +3 a run didn't finish or didn't settle.", "The study goes on without counting those runs of the defect, so none of the numbers below is settled. As the Fermi level rises through the gap, the defect's charge goes from +1 to 0, then −1. (+1/0) lies 0.91 eV above the valence-band top and 4.24 eV below the conduction-band bottom. (0/−1) lies 4.25 eV above the valence-band top and 0.91 eV below the conduction-band bottom. A missing state could only deepen the acceptor level.", "At a charge of −1, it has 6 O at 2.36 Å, where Tm had 6 O at 2.27 Å. At a charge of 0, with one unpaired electron and 89% of the atoms' spin on one Yb, it has 6 O at 2.28 Å, where Tm had 6 O at 2.27 Å. At a charge of +1, with two unpaired electrons and 53% of the atoms' spin on one Yb, it has 6 O at 2.22 Å, where Tm had 6 O at 2.27 Å.", "Formation energy, not settled: −0.07 eV with the Fermi level in mid-gap (−0.98 eV at the valence-band top and −0.98 eV at the conduction-band bottom), under the conditions of growth that favour the defect most, with chemical potentials, counted from the elements at 0 K, of −2.49 eV for Yb and −3.80 eV for Tm, in equilibrium with solid RbYbO₂ from the Materials Project. Where the energy is below zero, the defect would form until it had moved the Fermi level.", "At a charge of −1 the defect can capture a hole from the valence-band top, which frees 4.25 eV. Its luminescence isn't settled, since its levels aren't, so these numbers are only for information. The atoms then move, by 1.3 amu^½ Å in mass-weighted distance, and give 0.81 eV to phonons, so the emission peaks at 3.44 eV. Of that relaxation, 0.43 eV is the correction for the cell's size, mostly for the ions' polarisation beyond it. The motion and its forces are only those within the cell. By the forces that set off that motion, the phonons' mean energy is 56 meV, and so the Huang–Rhys factor is 14. That makes the band 0.50 eV wide at half its height in the cold, and 0.56 eV at 300 K. The two states' parabolas cross 3.7 eV up, which is the classical barrier to capture without light. Any error in HSE06's gap passes into these energies.", "At a charge of +3 at least one starting structure didn't settle, or rearranged the whole cell, and is left out. Where Yb has a partly filled d or f shell, its levels are less sure, since r²SCAN misplaces such a shell. Spin–orbit coupling is left out, though it is strong in the f shell of Yb.", "Another form of this crystal is 2 meV per atom lower, so this one may be unstable to a distortion that this supercell can't hold."]}, "run_times": {"this_property": ["Our DFT code, r²SCAN single point (4 atoms, 196 k-points): 5 s on 4 vCPUs (Intel Xeon).", "Our DFT code, HSE06 single point with band energies (4 atoms, 100 k-points, bands at 1 k-point): 30 s on 16 vCPUs (Intel Xeon).", "Our DFT code, r²SCAN single point with band energies (4 atoms, 432 k-points, bands at 4 k-points): 6 s on 4 vCPUs (Intel Xeon).", "Our DFT code, r²SCAN DFPT Γ-point phonons, permittivity and Born charges with their ground state (4 atoms, 196 k-points, 256-point k-mesh for the field's response in a reduced basis, 672-point k-mesh for the sum of the electric susceptibility): 2.7 min on 4 vCPUs (Intel Xeon).", "pydefect, finite-size charge corrections, 19 runs: 2 to 3 s each on 4 vCPUs, summing to 48 s.", "Its runs, timed or not, include those on the perfect crystal, and any on an element, but not those behind its hull of competing phases."]}}